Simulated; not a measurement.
{"formula": "GaZr2Te4", "space_group": "C2/m", "property": "relaxed structure and formation energy", "method": {"name": "r²SCAN+rVV10", "program": "dft"}, "notes": ["A learned potential took the relaxation's first steps, and DFT finished it. No distortion of lower symmetry was looked for, except any that an order of spins or orbitals brings, so the crystal may be unstable against one.", "The values with spin–orbit coupling rest on a further run, with no atom moved. All the others leave it out.", "The hull is built from a list of measured and predicted phases of these elements, in the same method. Most of those were relaxed by a learned potential and then loosely by DFT, which in a few left the potential's cell as it was.", "In our tests the cohesive energies of 22 transition metals missed by 0.4 eV per atom on average, and a compound carries its elements' errors in proportion.", "The states at the Fermi level are averaged over about 0.1 eV.", "A label such as Te1 counts that element's sites, in the structure's order.", "Our list of phases has no other structure of this formula, so none was compared."], "values": {"formation_energy_eV_per_atom": -0.817, "energy_above_hull_meV_per_atom": 108, "cohesive_energy_eV_per_atom": 4.39, "band_gap_eV": 0.0, "states_at_fermi_level_per_eV_per_atom": 0.39, "unenhanced_sommerfeld_coefficient_mJ_per_K2_per_mol_of_atoms": 0.91, "density_g_per_cm3": 5.91, "volume_Å3_per_atom": 30.62, "magnetic_order": "none", "formation_energy_with_spin_orbit_eV_per_atom": -0.81, "band_gap_with_spin_orbit_eV": 0.0, "states_at_fermi_level_with_spin_orbit_per_eV_per_atom": 0.39, "dimensions_of_bonding": 3, "is_polar": false, "nearest_neighbours_Å": {"Zr–Te": 2.89, "Ga–Te": 3.11}, "neighbours": {"Ga": "6 Te (2 at 3.11 and 4 at 3.12 Å) [GaTe₆ octahedron, angles 79 to 101°]", "Zr": "6 Te at 2.89 to 2.95 Å [ZrTe₆ octahedron, angles 85 to 96°]", "Te1": "3 Zr (2 at 2.89 and 1 at 2.93 Å) and 1 Ga at 3.11 Å", "Te2": "3 Zr (1 at 2.91 and 2 at 2.95 Å) and 2 Ga at 3.12 Å"}, "shortest_distances_of_other_pairs_Å": {"Zr–Zr": 3.91, "Ga–Zr": 3.95, "Ga–Ga": 3.98}, "lowest_mixture_of_other_formulas": [{"formula": "ZrTe2", "space_group": "P-3m1", "share_of_atoms": 0.771, "formation_energy_eV_per_atom": -1.057, "structure_is_from": "the Materials Project"}, {"formula": "GaTe", "space_group": "C2/m", "share_of_atoms": 0.114, "formation_energy_eV_per_atom": -0.416, "structure_is_from": "the Materials Project"}, {"formula": "ZrGa3", "space_group": "I4/mmm", "share_of_atoms": 0.114, "formation_energy_eV_per_atom": -0.544, "structure_is_from": "the Materials Project"}], "energy_above_that_mixture_meV_per_atom": 108}, "structure": {"cell": {"a": 16.99, "b": 3.985, "c": 6.904, "beta": 113.48}, "sites": [["Ga", "2a", 0, 0, 0], ["Zr", "4i", 0.2533, 0, 0.26], ["Te", "4i", 0.1326, 0, 0.4673], ["Te", "4i", 0.3631, 0, 0.0273]], "relaxed_in": "r²SCAN+rVV10", "before_relaxation": {"source": "a calculated one from the Alexandria database", "space_group": "C2/m", "cell": {"a": 17.564, "b": 3.982, "c": 6.893, "beta": 112.9}, "sites": [["Ga", "2a", 0, 0, 0], ["Zr", "4i", 0.2517, 0, 0.258], ["Te", "4i", 0.1359, 0, 0.4705], ["Te", "4i", 0.361, 0, 0.0268]]}}, "notes_on_the_results": {"notes": ["Through its 6 Te, Ga shares faces with 2 Zr, edges with 2 Ga, and corners with 12 Zr. Through its 6 Te, Zr shares a face with 1 Ga, edges with 6 Zr, and corners with 6 Ga.", "The formation energy is relative to α-Ga, ω-Zr (lower in r²SCAN+rVV10 than its usual form) and trigonal Te.", "No lower state came from starting with parallel or opposed spins."], "on_the_method": {"known_error": "On compounds with a large volume per atom in our tests, it missed measured formation enthalpies by 0.06 eV per atom and volumes by 1.7% on average. Its competing phases and elements may have used any of our builds. Put on one zero, their energies agreed within 0.13 meV per atom in nine of ten, but about one magnetic run in fifty ended in another state."}}, "run_times": {"relaxation_and_ground_state": ["The learned potential PET-MAD, first guess at the structure, which DFT may not use (7 atoms): 22 s on 4 vCPUs (AMD EPYC).", "r²SCAN+rVV10 single point, 4 runs (7 atoms): from 8 s (135 k-points, light settings) to 15 s (48 k-points, spin-polarised) on 4 vCPUs (AMD EPYC), summing to 47 s.", "r²SCAN+rVV10 single point, 8 runs (spin-polarised, light settings): from 8 s (7 atoms, 135 k-points) to 16 s (14 atoms, 96 k-points) on 16 vCPUs (AMD EPYC), summing to 81 s.", "r²SCAN+rVV10 relaxation, 2 runs (7 atoms): 16 s (200 k-points, 7 steps) and 20 s (450 k-points, 4 steps) on 16 vCPUs (AMD EPYC).", "r²SCAN+rVV10 single point with band energies (7 atoms, 240 k-points, bands at 296 k-points): 14 s on 16 vCPUs (AMD EPYC).", "r²SCAN+rVV10 single point with density of states (7 atoms, 135 k-points, 1,080-point k-mesh for the density of states): 11 s on 16 vCPUs (AMD EPYC).", "r²SCAN+rVV10+SOC single point with density of states (7 atoms, 135 k-points, 1,080-point k-mesh for the density of states): 42 s on 16 vCPUs (AMD EPYC).", "Together these used 54 vCPU-minutes."]}}